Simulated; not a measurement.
{"material": "amorphous SiO₂/largely crystalline HfO₂ with an oxide layer of 75% Sn and 25% Li", "family": "dipole layers between amorphous silica and largely crystalline hafnia", "design": {"dopant": "Sn", "codopant": "Li", "share": 25}, "added_cations_1e14_per_cm2": {"Li": 1.81, "Sn": 5.44}, "method": "Learned potentials made this structure. NEP89 quenched the two films, and PET-MAD relaxed them, and then, with every mass set to 25 u, melted the middle of the stack at 5000 K, held it at 3200 K for 4.5 ps, cooled it to 1400 K in 9 ps and then to 100 K, and relaxed it. r²SCAN at 500 eV (PAW, Γ point, dipole correction) then relaxed it for up to 12 steps, towards 0.12 eV/Å. Atoms tagged 0 stayed where the potentials put them, and those tagged 2 moved as one body. The undoped stacks' and crystalline oxides' values were calculated beforehand in the DFT code, with the same PAW files. A threshold shift is the vacuum step of a blank, which is the same stack with a layer of HfO₂, less this stack's.", "check_against_measurements": "This method missed its check: for six elements, differences between mean shifts were 0.32 V off, where 0.25 was allowed and predicting no change gives 0.44. That supports a large change's direction, and not its size. The other quantities are unchecked. No measured shift was compared for Li. No measured shift was compared for Sn.", "limits": "There is no silicon channel, gate metal or fixed charge, and the layer was put at the interface by hand. The potentials have no explicit long-range electrostatics. PET-MAD's energies favour large dipoles more than r²SCAN's do, so it probably exaggerates differences between layers. The slab's free faces can set its gap. The melt's height is fixed by an assumed volume for each oxide, which the added thickness mostly repeats.", "note": "This is one small glass. Its step scatters from glass to glass by 0.6 to 1.2 V, depending on the layer, so only the mean of many is a prediction. A state's shares are as the DFT code divides it among the atoms, and another division would give other shares.", "zero_of_the_shifts": "The blank only adds HfO₂ to HfO₂, which should shift nothing, yet its vacuum step lies 0.26 ± 0.05 V from that of the stack with no layer, for an unknown cause. So the zero of these shifts is unsure by about that much, and those from the blank were mostly more negative than the measured ones.", "threshold_shift_of_all_cells_V": {"mean": -0.307, "standard_error": 0.076, "cells": 122, "mean_from_the_stack_with_no_layer": -0.059}, "r2SCAN": {"vacuum_step_hafnia_less_silica_eV": -1.328, "slab_gap_eV": 2.55, "highest_filled_state_shares": {"Si": 0.05, "O": 0.93, "Hf": 0.0, "Sn": 0.0, "Li": 0.02}, "lowest_empty_state_shares": {"Si": 0.01, "O": 0.59, "Hf": 0.06, "Sn": 0.35, "Li": 0.0}, "threshold_shift_V": -0.273, "largest_force_left_eV_per_angstrom": 0.081, "dopants": {"Li": {"effective_coordination_number": 2.99, "oxygen_bond_angstrom": 1.917, "share_of_its_oxygens_on_Si": 0.43, "share_of_its_oxygens_on_Hf": 0.57}, "Sn": {"effective_coordination_number": 4.35, "oxygen_bond_angstrom": 1.992, "share_of_its_oxygens_on_Si": 0.1, "share_of_its_oxygens_on_Hf": 0.8}}, "Si_O_Si_bridges": 46, "oxygens_on_one_Si": 4, "O_O_bonds": 0}, "structure_from_the_learned_potentials": {"cell_angstrom": [10.5, 10.5, 29.0], "elements": "Si Si Si Si O Si O O O O O O O O Si O Si O O O O Si Si O Si O Si Si O Si O Si O O Si O O Si Si O Si O O O Si O Si O O O O O O O O Si O O O Si O O O O O O Si O O O Si O O O O Hf Hf Hf O O Hf O Hf O Hf O O Hf O O Hf Hf O O Hf Hf O O Hf Hf O O O O Hf O O Hf O Hf O O Hf O O O O O O O Hf O O O O Hf Hf O O O O O Hf Hf O O O O O O O O Hf Hf Sn O Sn O O Li O Li O O Sn Sn O O Sn O O O Sn O O", "tags": "101101010100101010011001100100000010100100011100110111110010110101011110122222222111122111122121111111221112212121212212111211212211122212122222111111111111111111111", "positions_angstrom": [[5.506, 9.814, 12.793], [0.029, 0.477, 6.284], [4.298, 1.19, 10.975], [1.4, 1.093, 9.955], [0.359, 4.674, 5.645], [9.386, 2.58, 11.103], [9.82, 3.483, 7.667], [8.709, 1.238, 11.726], [0.684, 6.24, 7.854], [6.908, 9.79, 11.96], [0.181, 1.954, 5.632], [3.672, 9.9, 7.936], [10.085, 7.54, 10.117], [10.15, 7.222, 5.656], [4.459, 3.902, 9.595], [7.643, 7.976, 5.734], [10.303, 6.21, 9.211], [6.54, 6.491, 7.532], [8.519, 3.264, 5.364], [4.962, 0.054, 9.998], [2.04, 8.9, 12.754], [5.299, 6.483, 8.544], [2.772, 0.63, 7.335], [6.256, 2.242, 14.774], [8.4, 10.172, 11.475], [7.267, 3.893, 7.586], [9.726, 9.904, 8.805], [2.042, 5.234, 11.107], [4.418, 3.445, 8.035], [9.18, 8.419, 6.16], [9.658, 9.838, 5.485], [4.358, 3.107, 6.465], [4.987, 6.878, 5.453], [2.139, 1.494, 8.563], [10.448, 4.89, 12.931], [1.559, 10.446, 6.492], [4.622, 8.512, 12.216], [0.732, 6.16, 6.224], [6.57, 6.749, 5.944], [5.216, 7.977, 9.246], [3.713, 6.039, 6.116], [9.44, 8.628, 7.779], [3.912, 6.239, 7.72], [4.911, 2.625, 10.505], [4.213, 9.292, 9.32], [2.806, 6.621, 11.499], [8.556, 4.02, 8.541], [9.779, 0.637, 7.729], [4.75, 0.723, 12.458], [7.233, 8.134, 16.645], [2.232, 6.563, 5.723], [0.344, 2.183, 10.495], [5.391, 5.273, 9.637], [9.455, 9.048, 12.178], [8.448, 3.139, 9.889], [9.241, 7.451, 11.556], [7.074, 5.351, 5.293], [8.817, 5.601, 8.864], [9.516, 3.748, 12.217], [9.993, 3.36, 6.056], [0.714, 5.283, 10.178], [2.667, 1.087, 10.984], [3.708, 4.437, 5.768], [0.597, 10.182, 9.685], [3.584, 1.677, 6.376], [1.5, 4.611, 12.501], [7.146, 3.866, 5.962], [3.052, 4.311, 10.26], [2.97, 8.833, 10.24], [8.496, 9.956, 9.856], [3.051, 8.201, 11.739], [5.812, 2.971, 5.731], [2.296, 3.554, 19.023], [0.73, 6.655, 23.654], [7.733, 6.655, 23.647], [4.232, 0.036, 22.176], [5.982, 2.701, 23.277], [7.732, 0.038, 22.178], [5.982, 4.171, 21.884], [9.484, 6.7, 21.691], [9.481, 2.7, 23.283], [2.473, 0.544, 18.092], [3.856, 9.355, 18.152], [7.596, 5.43, 20.0], [7.984, 9.42, 17.921], [5.983, 6.699, 21.691], [9.483, 4.172, 21.893], [5.952, 4.113, 19.133], [10.314, 4.776, 14.531], [4.666, 2.572, 19.56], [6.36, 0.544, 15.691], [7.733, 5.286, 22.174], [7.728, 3.848, 23.704], [0.697, 5.901, 19.981], [0.732, 5.288, 22.179], [5.717, 6.894, 16.256], [4.338, 5.384, 20.046], [1.981, 8.264, 18.349], [9.869, 1.11, 15.947], [2.71, 1.756, 19.683], [4.011, 7.926, 19.717], [7.04, 5.309, 15.409], [2.479, 1.452, 21.694], [2.481, 9.424, 21.893], [9.334, 1.633, 19.584], [0.739, 0.748, 20.098], [9.801, 8.018, 18.102], [0.73, 0.038, 22.18], [5.984, 1.448, 21.694], [5.984, 7.352, 19.688], [2.478, 6.702, 21.696], [9.845, 5.506, 17.307], [4.232, 5.287, 22.175], [5.911, 9.24, 18.778], [4.234, 6.653, 23.65], [0.999, 2.437, 16.584], [9.481, 9.423, 21.888], [4.233, 3.846, 23.702], [4.155, 0.175, 20.038], [5.983, 9.42, 21.887], [6.053, 1.0, 19.492], [6.86, 0.719, 17.676], [9.959, 3.376, 19.008], [0.731, 1.406, 23.654], [7.741, 7.11, 11.39], [9.268, 6.497, 19.462], [2.482, 2.7, 23.28], [9.654, 0.402, 17.965], [7.73, 9.097, 23.704], [0.729, 9.098, 23.705], [4.21, 8.048, 16.746], [0.382, 7.795, 15.082], [2.645, 6.453, 19.475], [2.481, 7.951, 23.281], [4.233, 9.095, 23.704], [0.732, 3.848, 23.707], [7.34, 2.653, 19.567], [7.732, 1.406, 23.653], [1.95, 5.788, 17.529], [4.231, 1.404, 23.649], [2.482, 4.173, 21.891], [9.481, 1.451, 21.697], [5.982, 7.949, 23.277], [9.481, 7.95, 23.277], [5.236, 3.798, 15.429], [5.769, 3.592, 17.318], [2.75, 1.322, 16.202], [8.835, 2.747, 16.089], [4.49, 0.316, 16.627], [6.136, 7.67, 11.144], [10.163, 0.616, 14.002], [0.815, 10.03, 18.612], [3.462, 2.876, 15.306], [8.288, 10.356, 15.858], [0.853, 4.039, 17.794], [0.799, 7.369, 16.928], [4.586, 5.612, 15.17], [10.063, 6.425, 12.523], [8.797, 4.646, 15.752], [5.758, 9.656, 14.347], [7.853, 0.146, 20.072], [5.897, 6.134, 18.113], [0.655, 9.448, 14.004], [1.451, 10.373, 15.691], [7.923, 7.988, 19.614]]}, "structure_after_r2SCAN": {"cell_angstrom": [10.5, 10.5, 29.0], "elements": "Si Si Si Si O Si O O O O O O O O Si O Si O O O O Si Si O Si O Si Si O Si O Si O O Si O O Si Si O Si O O O Si O Si O O O O O O O O Si O O O Si O O O O O O Si O O O Si O O O O Hf Hf Hf O O Hf O Hf O Hf O O Hf O O Hf Hf O O Hf Hf O O Hf Hf O O O O Hf O O Hf O Hf O O Hf O O O O O O O Hf O O O O Hf Hf O O O O O Hf Hf O O O O O O O O Hf Hf Sn O Sn O O Li O Li O O Sn Sn O O Sn O O O Sn O O", "tags": "101101010100101010011001100100000010100100011100110111110010110101011110122222222111122111122121111111221112212121212212111211212211122212122222111111111111111111111", "positions_angstrom": [[5.492, 9.787, 12.776], [0.029, 0.477, 6.284], [4.287, 1.183, 10.978], [1.395, 1.089, 9.952], [0.359, 4.674, 5.645], [9.37, 2.56, 11.097], [9.82, 3.483, 7.667], [8.691, 1.218, 11.721], [0.684, 6.24, 7.854], [6.89, 9.764, 11.938], [0.181, 1.954, 5.632], [3.672, 9.9, 7.936], [10.088, 7.527, 10.115], [10.15, 7.222, 5.656], [4.454, 3.897, 9.593], [7.643, 7.976, 5.734], [10.304, 6.2, 9.207], [6.54, 6.491, 7.532], [8.519, 3.264, 5.364], [4.948, 0.046, 10.002], [2.031, 8.87, 12.738], [5.299, 6.483, 8.544], [2.772, 0.63, 7.335], [6.208, 2.174, 14.702], [8.388, 10.148, 11.468], [7.267, 3.893, 7.586], [9.726, 9.904, 8.805], [2.027, 5.208, 11.096], [4.418, 3.445, 8.035], [9.18, 8.419, 6.16], [9.658, 9.838, 5.485], [4.358, 3.107, 6.465], [4.987, 6.878, 5.453], [2.139, 1.494, 8.563], [10.43, 4.866, 12.921], [1.559, 10.446, 6.492], [4.61, 8.489, 12.186], [0.732, 6.16, 6.224], [6.57, 6.749, 5.944], [5.213, 7.975, 9.244], [3.713, 6.039, 6.116], [9.44, 8.628, 7.779], [3.912, 6.239, 7.72], [4.901, 2.618, 10.509], [4.205, 9.285, 9.319], [2.793, 6.596, 11.474], [8.556, 4.02, 8.541], [9.779, 0.637, 7.729], [4.735, 0.698, 12.457], [7.247, 8.001, 16.597], [2.232, 6.563, 5.723], [0.331, 2.17, 10.491], [5.385, 5.269, 9.636], [9.424, 9.01, 12.159], [8.44, 3.131, 9.883], [9.224, 7.422, 11.539], [7.074, 5.351, 5.293], [8.817, 5.601, 8.864], [9.5, 3.72, 12.215], [9.993, 3.36, 6.056], [0.7, 5.255, 10.168], [2.657, 1.08, 10.984], [3.708, 4.437, 5.768], [0.598, 10.175, 9.68], [3.584, 1.677, 6.376], [1.482, 4.588, 12.49], [7.146, 3.866, 5.962], [3.039, 4.292, 10.247], [2.955, 8.818, 10.223], [8.493, 9.952, 9.847], [3.038, 8.174, 11.717], [5.812, 2.971, 5.731], [2.249, 3.435, 19.003], [0.691, 6.546, 23.619], [7.694, 6.545, 23.612], [4.194, -0.074, 22.141], [5.943, 2.591, 23.242], [7.693, -0.072, 22.143], [5.943, 4.061, 21.849], [9.445, 6.59, 21.656], [9.442, 2.59, 23.248], [2.43, 0.434, 18.056], [3.817, 9.24, 18.096], [7.556, 5.326, 19.957], [7.949, 9.296, 17.875], [5.944, 6.589, 21.656], [9.444, 4.062, 21.858], [5.912, 3.995, 19.082], [10.278, 4.744, 14.52], [4.627, 2.456, 19.494], [6.329, 0.501, 15.67], [7.694, 5.176, 22.139], [7.689, 3.738, 23.669], [0.659, 5.782, 19.938], [0.694, 5.178, 22.144], [5.697, 6.802, 16.218], [4.302, 5.27, 20.007], [1.95, 8.146, 18.29], [9.829, 1.009, 15.913], [2.673, 1.629, 19.648], [3.972, 7.81, 19.664], [7.015, 5.215, 15.359], [2.44, 1.342, 21.659], [2.442, 9.314, 21.858], [9.3, 1.502, 19.545], [0.702, 0.618, 20.058], [9.782, 7.906, 18.082], [0.691, -0.072, 22.144], [5.945, 1.339, 21.659], [5.944, 7.242, 19.656], [2.439, 6.593, 21.661], [9.8, 5.396, 17.279], [4.193, 5.177, 22.14], [5.873, 9.12, 18.73], [4.195, 6.543, 23.614], [0.955, 2.348, 16.549], [9.442, 9.313, 21.853], [4.194, 3.736, 23.667], [4.116, 0.06, 20.003], [5.944, 9.311, 21.852], [6.016, 0.887, 19.452], [6.839, 0.607, 17.646], [9.916, 3.248, 18.973], [0.693, 1.296, 23.619], [7.732, 7.062, 11.36], [9.224, 6.396, 19.442], [2.443, 2.59, 23.244], [9.626, 0.282, 17.917], [7.692, 8.987, 23.669], [0.69, 8.988, 23.67], [4.189, 7.967, 16.672], [0.379, 7.71, 15.067], [2.615, 6.336, 19.442], [2.442, 7.841, 23.246], [4.194, 8.985, 23.668], [0.693, 3.739, 23.672], [7.297, 2.541, 19.513], [7.693, 1.296, 23.618], [1.914, 5.664, 17.492], [4.192, 1.294, 23.613], [2.443, 4.063, 21.855], [9.442, 1.342, 21.662], [5.944, 7.839, 23.242], [9.442, 7.84, 23.242], [5.198, 3.719, 15.378], [5.752, 3.483, 17.259], [2.715, 1.248, 16.184], [8.784, 2.643, 16.019], [4.457, 0.245, 16.6], [6.127, 7.635, 11.146], [10.154, 0.518, 13.965], [0.773, 9.907, 18.564], [3.416, 2.809, 15.308], [8.245, 10.276, 15.796], [0.812, 3.928, 17.781], [0.75, 7.232, 16.907], [4.551, 5.528, 15.125], [10.052, 6.399, 12.507], [8.756, 4.542, 15.718], [5.742, 9.601, 14.326], [7.815, 0.038, 20.04], [5.845, 6.036, 18.07], [0.645, 9.361, 14.005], [1.433, 10.293, 15.662], [7.88, 7.878, 19.577]]}, "run_times": ["melt and quench of 2 cells with the learned potential PET-MAD, 64 runs (165 atoms): 2,043 to 7,352 s each on 4 vCPUs (AMD EPYC, Intel Xeon).", "r²SCAN relaxation, 126 runs (165 atoms): 115 to 735 s each on 16 vCPUs (AMD EPYC, Intel Xeon).", "HSE06 single point, 3 runs (165 atoms): 440 to 572 s each on 16 vCPUs (AMD EPYC)."]}